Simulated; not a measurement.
{"formula": "GaNbVO6", "space_group": "P4_2nm", "property": "electric field gradients and quadrupole couplings", "method": {"name": "r²SCAN+U (U = 1 eV on V)", "program": "dft", "known_error": "In our tests on 74 crystals, none a known magnet or with a U, 83 quadrupole couplings lay typically 10% from the measured ones, but small ones can be far off, and in four salts with nearly degenerate d orbitals Fe's Mössbauer splittings were mostly 1.6 to 3 times too large."}, "notes": ["The gradients are for atoms at rest. Vzz is the tensor's principal value of largest size. A coupling is the size of eQVzz/h, for the isotope's tabulated quadrupole moment Q (Stone, IAEA, INDC(NDS)-0833, 2021). A site's number counts its element's sites in the structure's order.", "The gradients are those of the magnetic state, whose order, uneven filling of the orbitals or slight distortion can give a site a gradient or an asymmetry that the structure's symmetry forbids. Where it makes a site's atoms differ, the largest is given. An NQR line leaves out the hyperfine field of that order, which would split it.", "The remaining notes are on the crystal's structure and ground state.", "r²SCAN+U can choose the wrong magnetic order, or give one to a crystal that really has none.", "A U can give moments to a compound with one d electron that really has none, as it does the metal SrVO₃, and VO₂, whose ions really pair."], "caution": "Some of these results are doubtful; see the notes after them.", "values": {"sites": {"Ga": {"Vzz_1e21_V_per_m2": 1.91, "asymmetry": 0.57, "Vzz_axis": "at right angles to c", "isotope": "69Ga", "quadrupole_coupling_size_MHz": 7.9, "highest_NQR_line_MHz": 4.16}, "Nb": {"Vzz_1e21_V_per_m2": 6.33, "asymmetry": 0.31, "isotope": "93Nb", "quadrupole_coupling_size_MHz": 49.0, "highest_NQR_line_MHz": 8.1}, "V": {"Vzz_1e21_V_per_m2": 6.87, "asymmetry": 0.0, "isotope": "51V", "quadrupole_coupling_size_MHz": 8.64, "highest_NQR_line_MHz": 1.85}, "O1": {"Vzz_1e21_V_per_m2": -3.46, "asymmetry": 0.54, "isotope": "17O", "quadrupole_coupling_size_MHz": 2.14, "highest_NQR_line_MHz": 0.611}, "O2": {"Vzz_1e21_V_per_m2": 4.63, "asymmetry": 0.54, "isotope": "17O", "quadrupole_coupling_size_MHz": 2.87, "highest_NQR_line_MHz": 0.818}, "O3": {"Vzz_1e21_V_per_m2": 4.47, "asymmetry": 0.9, "isotope": "17O", "quadrupole_coupling_size_MHz": 2.77, "highest_NQR_line_MHz": 0.745}}}, "structure": {"cell": {"a": 4.574, "c": 9.017}, "sites": [["Ga", "2a", 0, 0, 0], ["Nb", "2a", 0, 0, 0.3384], ["V", "2a", 0, 0, 0.6692], ["O", "4c", 0.194, 0.194, 0.8304], ["O", "4c", 0.1981, 0.1981, 0.4992], ["O", "4c", 0.2065, 0.2065, 0.1662]], "relaxed_in": "r²SCAN+U (U = 1 eV on V)", "starting_structure": "a calculated one from the Alexandria database"}, "ground_state": {"method": "r²SCAN+U", "program": "dft", "energy_above_hull_meV_per_atom": 31, "magnetic_order": "antiferromagnetic"}, "notes_on_the_results": {"notes": ["By Löwdin's projections, Ga's p orbital along the axis of Vzz holds 0.42 electrons, and the two across it 0.45 each on average. These counts move charge from anions to cations, so they compare only between sites with like neighbours, and to about 0.03 electron. In our tests an imbalance of under 0.2 electron followed the gradient poorly.", "Where the asymmetry is near 1, Vzz's sign and axis say little.", "The remaining notes are on the crystal's structure and ground state.", "The electrons with a U may settle in several states, and this is the lowest that a search found in this cell."]}, "run_times": {"this_property": ["r²SCAN+U single point with electric field gradients (36 atoms, 100 k-points, spin-polarised): 25 s on 16 vCPUs (AMD EPYC).", "r²SCAN+U single point (36 atoms, 100 k-points, spin-polarised): 40 s on 16 vCPUs (AMD EPYC).", "Together these used 17 vCPU-minutes."]}}